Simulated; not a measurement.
{"film": "amorphous In–Ga–Zn oxide (In:Ga:Zn = 3:2:1)", "defect": "one added H", "series": "Added H atoms in amorphous In–Ga–Zn oxide (In:Ga:Zn = 3:2:1), from site to site", "method": "Plane-wave PAW DFT in our DFT code, at the one k-point (¼, ¼, ¼) and at the film's own fixed lattice. r²SCAN found the structures, with the middle of a smooth cutoff at 330 eV in the searches and then at 540 eV. HSE06, DD-PBE0 and HISS are single points at those structures, at 510 eV. DD-PBE0 has 1/ε∞ = 0.267 of exact exchange, by the film's calculated ε∞, and HISS is a double range-separated hybrid. An even number of electrons was relaxed without spin, and then tested for a lower magnetic state in r²SCAN, but in the hybrids only at saddles with a narrow gap. \"HSE06, relaxed\" is no single point, but has each structure converged again in HSE06. At each charge DFT relaxed starting structures about the site, and for a full shell that stayed there a learned potential proposed more. The lowest form at the site was taken, which needn't be the lowest in the cell. Where hops were searched, it then settled, step by step, into any lower minimum that it reaches with its electrons kept, either over less than 0.2 eV or, if that minimum is no hop away, by a way no higher than its lowest hop. Values are for the settled form unless they say otherwise. H was searched throughout one sphere, of radius 3.5 Å about an O, so its forms lie at different places. At +1 it's a hydroxyl. At −1 it was searched as H⁻ on metal, and separately as a hydroxyl beside two electrons that metals trap within 4.2 Å of the H, and a level takes the lower of those in each method unless it says otherwise. That second search mostly began by drawing two metals together as the O between them made way. It had no learned potential, hops or settling, so how fast its form arises is unknown, and charge 0 wasn't started from it. A hop moves an O or H by over 1.5 Å to another site, or changes what an H is bonded to. It keeps any trapped electrons at every minimum and saddle on its way, and in r²SCAN has a barrier back of at least 0.15 eV. Its barrier is r²SCAN's highest saddle over the start, with no zero-point energy or correction for images. Where it has several, those within 0.1 eV of that one were tested too, and some lower ones, as where its prefactor is large. Its rate adds the waiting time over any of them that lengthens the wait by a quarter or more in some method. An untested one may still be the slowest. A rate is along that one way, and counts no time in any minimum but the start. A hop's end may fall further. A single hop may be undone, so these aren't the activation energies of diffusion. Climbing-image nudged elastic bands (NEBs) ran towards the likeliest neighbouring minima. A saddle was sought at each hump, and any that converged was relaxed down both sides, until saddles, or NEBs with no hump, joined the two ends, or a few rounds had run. The lowest hops found are given, with each sort of end in turn. Rates are from harmonic transition-state theory with quantum modes and no thermal expansion, times Skodje and Truhlar's tunnelling factor for a parabolic barrier. A prefactor is one saddle's rate divided by exp(−barrier/kT), so it includes the zero-point energy, which the barrier leaves out. Every method's rate has r²SCAN's prefactor, in which any other mode within 15 cm⁻¹ of zero counts as 15. The modes are the whole cell's, at the lower cutoff. Structures and charges are r²SCAN's. In, Ga and Zn count as bonded to O within 2.65, 2.35 and 2.5 Å, and to H within 2.45, 2.2 and 2.25. A bond to O is broken or made if it passes that by 0.15 Å on both sides. Coordinates are in Å from the O, the vacant site, the H or the middle of two H.", "film's_making": "The film is modelled by 8 cubic, periodic and stoichiometric cells of 174 atoms, with no surface and no hydrogen of their own. A learned potential cooled each from a melt, at 10 K/ps from 1,900 to 700 K, at no pressure. r²SCAN relaxed the cells to zero pressure, though a cube keeps a shear stress of about 1 GPa, and aged them: it put a vacancy (neutral, and +2) or a proton at each O, or a hydride beside each metal atom, relaxed, undid that and relaxed again, and kept any form that was over 0.04 eV lower with no O–O or metal–metal bond. A wider search can still find lower ones. A sputtered or ALD film isn't made so, and its structure may differ.", "known_errors": "At 34 sites r²SCAN's search was repeated with twice the effort and another seed. Of their 50 lowest barriers, 37 stayed within 0.05 eV. The rest moved by a median of 24%, and three several-fold, mostly as the defect began in another form. At the full cutoff and with opposite finite differences, 12 hops' r²SCAN prefactors moved by 0.08 of a decade (root mean square; 20%), but the harmonic approximation itself wasn't tested. Converged again in cells eight times as large, in r²SCAN at the lower cutoff, 61 barriers moved by 0.10 eV (root mean square; 12% of their mean), and most where the defect rearranges the film widely. Nine more had saddles whose filled level lay over r²SCAN's conduction edge or within 0.3 eV of it, and at least four of those ionised. Even with their electrons kept at the defect, the nine fell by 25% on average (17% in HSE06 at those structures), and two by over 75%. At the same structures, 31 r²SCAN barriers differed in VASP by 0.05 eV (root mean square; 6%). Against the RPA at the same structures, 36 barriers of defects with H were on average 12% lower in r²SCAN, and 7 to 8% in HSE06 and DD-PBE0, while HISS's scattered by 12%. For 24 of bare vacancies, the root mean square difference was 5% in HSE06 and DD-PBE0, 10% in r²SCAN and 14% in HISS. ", "lab_check": "We found no measurement of single hops in a film, or of H⁻'s, so only H⁺'s long-range diffusion was tested. For H⁺ in crystalline In₂O₃, HSE06's diffusivity at 450 °C was 6 times the measured one, within our bar of 30 times, but its activation energy was 44% (0.21 eV) too high, which misses our bar of 25%. In amorphous InGaZnO₄, HSE06's diffusivity (a geometric mean of eight cells) was off from four measured ones by a factor of 12 (from the logarithms' root mean square), within the bar of 30, being about 12 times too low at 100 °C and 19 times too high at 400. Its activation energy was 54% (0.44 eV) over the slope through those four, which misses the bar of 25%, and the other methods' were 46 to 68% over. The search was widened after the first comparison, in which HSE06 had a factor of 14 and 61%. The four are from one study, by way of a later paper's figure, of films rich in H whose ratio we took to be 1:1:1, and don't lie on one line: deuterium's slope up to 200 °C is 0.89 eV, and H's from 300 °C is 1.29. In crystalline ZnO, where we set no bar as measured slopes disagree, HSE06's diffusivity at 300 °C was about 85 times two measured ones, which traps may lower. Models of films' anneals and transistors' drift that were built on like calculations have missed their tests against measurements.", "cell": {"atoms": "In36 Ga24 Zn12 O102", "side_Å": 12.98, "film's_density_g/cm³": 6.15}, "site": "cell 5, site 73, an O that was chosen at random, apart from its cell's others", "charges": [{"charge": "+1", "start": {"hydrogen_is": "a hydroxyl", "hydrogen": [{"nearest_O_Å": 0.973, "next_O_Å": 2.23, "between_those_O_Å": 3.13, "nearest_O's_metals": "Ga at 1.93 Å (4 O), In at 2.33 Å (6 O), In at 2.60 Å (6 O)", "Bader_charge_e": 0.59}]}, "search": "18 relaxations at neighbouring places, 35 NEBs and 41 saddles", "hops": [{"hop": "the proton moves to another O", "saddles_on_the_way": 1, "H_moves_Å": [1.24], "film's_change": {"furthest_move": "O by 0.39 Å", "bonds_broken": "1 In–O"}, "saddle": {"its_unstable_mode_moves_most": "H", "hydrogen": [{"nearest_O_Å": 1.197, "next_O_Å": 1.26, "between_those_O_Å": 2.45, "nearest_O's_metals": "Ga at 1.87 Å (4 O), In at 2.09 Å (5 O)", "Bader_charge_e": 0.61}], "atoms_within_3.5_Å_of_the_moving_H_xyz": "H 0.00 0.00 0.00; O 0.37 -1.07 -0.38; O -0.20 1.11 0.57; Ga 1.63 1.51 0.51; Ga -1.14 -1.78 -1.22; In 1.35 -1.73 1.34; O -2.33 -0.37 -1.28; In -1.39 0.53 2.32; O 2.11 1.46 -1.31; O 0.02 -0.97 2.77; O 2.74 0.23 1.18; Zn -2.54 1.67 -1.49", "imaginary_wavenumber_cm⁻¹": 807}, "end": {"hydrogen_is": "a hydroxyl", "hydrogen": [{"nearest_O_Å": 0.984, "next_O_Å": 1.97, "between_those_O_Å": 2.91, "nearest_O's_metals": "Ga at 1.92 Å (4 O), In at 2.15 Å (5 O)", "Bader_charge_e": 0.61}]}, "end_over_the_start_eV": {"r²SCAN": 0.19, "HSE06": 0.18, "DD-PBE0": 0.18, "HISS": 0.18, "HSE06, relaxed": 0.18}, "barrier_eV": {"r²SCAN": 0.38, "HSE06": 0.38, "DD-PBE0": 0.39, "HISS": 0.41, "HSE06, relaxed": 0.37}, "barrier's_range_across_methods": {"eV": 0.04, "percent_of_their_mean": 10}, "zero-point_change_eV": -0.11, "rates": {"100 °C": {"prefactor_THz": 510.0, "log10_of_the_rate_per_second": {"r²SCAN": 9.5, "HSE06": 9.5, "DD-PBE0": 9.4, "HISS": 9.1, "HSE06, relaxed": 9.6}, "range_in_decades": 0.5, "H's_rate_over_D's": 4.1}, "250 °C": {"prefactor_THz": 160.0, "log10_of_the_rate_per_second": {"r²SCAN": 10.5, "HSE06": 10.5, "DD-PBE0": 10.5, "HISS": 10.3, "HSE06, relaxed": 10.6}, "range_in_decades": 0.4, "H's_rate_over_D's": 2.8}, "400 °C": {"prefactor_THz": 90.0, "log10_of_the_rate_per_second": {"r²SCAN": 11.1, "HSE06": 11.1, "DD-PBE0": 11.0, "HISS": 10.9, "HSE06, relaxed": 11.2}, "range_in_decades": 0.3, "H's_rate_over_D's": 2.3}}}, {"hop": "the proton moves to another O", "saddles_on_the_way": 3, "at_the_highest": "H turns on its O", "H_moves_Å": [3.19], "film's_change": {"furthest_move": "Zn by 0.72 Å", "move_over_0.5_Å": "1 Zn", "bonds_broken": "1 In–O and 1 Zn–O", "bonds_made": "1 Zn–O"}, "saddle": {"its_unstable_mode_moves_most": "H", "hydrogen": [{"nearest_O_Å": 0.979, "next_O_Å": 1.98, "between_those_O_Å": 2.79, "nearest_O's_metals": "In at 2.18 Å (6 O), In at 2.28 Å (6 O), Zn at 2.44 Å (5 O)", "Bader_charge_e": 0.56}], "atoms_within_3.5_Å_of_the_moving_H_xyz": "H 0.00 0.00 0.00; O -0.53 0.82 -0.07; O 1.32 -0.81 1.24; Zn -1.35 -1.16 -1.26; In 1.36 1.43 1.05; O 1.91 1.29 -0.99; In -2.31 0.84 1.18; O -2.84 -0.83 -0.05; O -1.48 -0.56 2.58; O -1.06 -0.30 -2.88; O -0.75 -2.95 -0.69; O -0.10 2.11 2.46; In 0.21 -1.86 2.74; Ga 3.16 -0.91 1.00", "imaginary_wavenumber_cm⁻¹": 225}, "end": {"hydrogen_is": "a hydroxyl", "hydrogen": [{"nearest_O_Å": 0.971, "next_O_Å": 2.14, "between_those_O_Å": 3.0, "nearest_O's_metals": "In at 2.21 Å (6 O), In at 2.24 Å (6 O), In at 2.25 Å (6 O)", "Bader_charge_e": 0.59}]}, "end_over_the_start_eV": {"r²SCAN": 0.09, "HSE06": 0.04, "DD-PBE0": 0.03, "HISS": -0.04, "HSE06, relaxed": 0.04}, "barrier_eV": {"r²SCAN": 0.62, "HSE06": 0.6, "DD-PBE0": 0.6, "HISS": 0.57, "HSE06, relaxed": 0.6}, "barrier's_range_across_methods": {"eV": 0.05, "percent_of_their_mean": 8}, "zero-point_change_eV": 0.01, "rates": {"100 °C": {"prefactor_THz": 0.86, "log10_of_the_rate_per_second": {"r²SCAN": 3.5, "HSE06": 3.8, "DD-PBE0": 3.8, "HISS": 4.2, "HSE06, relaxed": 3.8}, "range_in_decades": 0.6, "H's_rate_over_D's": 1.1}, "250 °C": {"prefactor_THz": 0.89, "log10_of_the_rate_per_second": {"r²SCAN": 6.0, "HSE06": 6.1, "DD-PBE0": 6.2, "HISS": 6.4, "HSE06, relaxed": 6.2}, "range_in_decades": 0.5, "H's_rate_over_D's": 1.1}, "400 °C": {"prefactor_THz": 0.9, "log10_of_the_rate_per_second": {"r²SCAN": 7.3, "HSE06": 7.4, "DD-PBE0": 7.5, "HISS": 7.7, "HSE06, relaxed": 7.5}, "range_in_decades": 0.4, "H's_rate_over_D's": 1.1}}}, {"hop": "the proton moves to another O", "saddles_on_the_way": 1, "H_moves_Å": [2.31], "film's_change": {"furthest_move": "Zn by 1.20 Å", "move_over_0.5_Å": "1 Zn", "bonds_broken": "1 In–O and 1 Zn–O", "bonds_made": "1 Zn–O"}, "saddle": {"its_unstable_mode_moves_most": "H", "hydrogen": [{"nearest_O_Å": 1.168, "next_O_Å": 1.36, "between_those_O_Å": 2.52, "nearest_O's_metals": "Ga at 1.89 Å (4 O), Ga at 1.92 Å (4 O)", "Bader_charge_e": 0.63}], "atoms_within_3.5_Å_of_the_moving_H_xyz": "H 0.00 0.00 0.00; O -0.67 -0.73 -0.62; O 0.82 0.76 0.77; Ga 0.43 -2.26 -0.77; In -0.05 0.21 2.69; Zn -1.46 1.92 -1.28; O 2.15 -1.89 -0.27; Ga 2.71 0.97 0.75; Ga -2.40 -1.38 -1.10; O -1.80 -0.98 2.43; O -2.98 1.44 -0.16; O -1.68 1.63 2.42; Zn -3.05 0.20 1.43", "imaginary_wavenumber_cm⁻¹": 897}, "end": {"hydrogen_is": "a hydroxyl", "hydrogen": [{"nearest_O_Å": 0.972, "next_O_Å": 2.43, "between_those_O_Å": 3.32, "nearest_O's_metals": "Ga at 1.90 Å (4 O), Ga at 1.92 Å (4 O)", "Bader_charge_e": 0.62}]}, "end_over_the_start_eV": {"r²SCAN": 0.19, "HSE06": 0.2, "DD-PBE0": 0.19, "HISS": 0.14, "HSE06, relaxed": 0.2}, "barrier_eV": {"r²SCAN": 0.77, "HSE06": 0.79, "DD-PBE0": 0.79, "HISS": 0.82, "HSE06, relaxed": 0.78}, "barrier's_range_across_methods": {"eV": 0.05, "percent_of_their_mean": 6}, "zero-point_change_eV": -0.13, "rates": {"100 °C": {"prefactor_THz": 1000.0, "log10_of_the_rate_per_second": {"r²SCAN": 4.6, "HSE06": 4.4, "DD-PBE0": 4.3, "HISS": 3.9, "HSE06, relaxed": 4.5}, "range_in_decades": 0.7, "H's_rate_over_D's": 5.0}, "250 °C": {"prefactor_THz": 270.0, "log10_of_the_rate_per_second": {"r²SCAN": 7.0, "HSE06": 6.9, "DD-PBE0": 6.8, "HISS": 6.5, "HSE06, relaxed": 6.9}, "range_in_decades": 0.5, "H's_rate_over_D's": 3.1}, "400 °C": {"prefactor_THz": 140.0, "log10_of_the_rate_per_second": {"r²SCAN": 8.4, "HSE06": 8.2, "DD-PBE0": 8.2, "HISS": 8.0, "HSE06, relaxed": 8.3}, "range_in_decades": 0.4, "H's_rate_over_D's": 2.4}}}]}, {"charge": "−1", "start": {"hydrogen_is": "H on metal", "hydrogen": [{"nearest_O_Å": 2.29, "its_metals": "Ga at 1.57 Å (3 O), Zn at 1.82 Å (4 O)", "Bader_charge_e": -0.41}]}, "search": "22 relaxations at neighbouring places, 17 NEBs and 21 saddles", "ionising": "It can give electrons to the conduction band, as it becomes a hydroxyl. In r²SCAN the lowest such way found has its top 0.82 eV over the start. That is only an upper bound, and has no rate, since the band lies well over its true edge at this k-point.", "hops": [{"hop": "H moves among the metals", "saddles_on_the_way": 1, "H_moves_Å": [2.1], "film's_change": {"furthest_move": "Ga by 1.11 Å", "move_over_0.5_Å": "1 Ga, 1 O and 1 In", "bonds_broken": "1 In–O and 1 Zn–O", "bonds_made": "1 In–O and 1 Ga–O"}, "saddle": {"its_unstable_mode_moves_most": "H", "hydrogen": [{"nearest_O_Å": 2.452, "its_metals": "Zn at 1.54 Å (3 O)", "Bader_charge_e": -0.34}], "atoms_within_3.5_Å_of_the_moving_H_xyz": "H 0.00 0.00 0.00; Zn -1.09 1.02 0.40; O -1.01 -1.76 1.38; O 1.51 0.84 -1.85; O -1.53 1.71 -1.52; Ga 0.04 1.87 -2.38; Ga 0.32 -2.87 0.91; O 1.10 0.64 2.78; Ga 2.59 1.56 -0.56; O -0.89 2.71 1.39; O 1.66 2.75 0.47; O -2.97 0.75 1.37; Zn -2.75 0.33 -1.95; O 0.68 -3.19 -0.92; Ga -2.55 -2.22 0.57", "imaginary_wavenumber_cm⁻¹": 60}, "end": {"hydrogen_is": "H on metal", "hydrogen": [{"nearest_O_Å": 2.447, "its_metals": "Zn at 1.61 Å (3 O), Zn at 1.92 Å (4 O)", "Bader_charge_e": -0.39}]}, "end_over_the_start_eV": {"r²SCAN": 0.35, "HSE06": 0.36, "DD-PBE0": 0.37, "HISS": 0.42, "HSE06, relaxed": 0.38}, "barrier_eV": {"r²SCAN": 0.52, "HSE06": 0.57, "DD-PBE0": 0.57, "HISS": 0.63, "HSE06, relaxed": 0.58}, "barrier's_range_across_methods": {"eV": 0.11, "percent_of_their_mean": 19}, "zero-point_change_eV": -0.03, "rates": {"100 °C": {"prefactor_THz": 6.8, "log10_of_the_rate_per_second": {"r²SCAN": 5.9, "HSE06": 5.2, "DD-PBE0": 5.1, "HISS": 4.4, "HSE06, relaxed": 5.1}, "range_in_decades": 1.5, "H's_rate_over_D's": 1.3}, "250 °C": {"prefactor_THz": 5.8, "log10_of_the_rate_per_second": {"r²SCAN": 7.8, "HSE06": 7.3, "DD-PBE0": 7.2, "HISS": 6.7, "HSE06, relaxed": 7.2}, "range_in_decades": 1.1, "H's_rate_over_D's": 1.2}, "400 °C": {"prefactor_THz": 5.4, "log10_of_the_rate_per_second": {"r²SCAN": 8.9, "HSE06": 8.5, "DD-PBE0": 8.4, "HISS": 8.0, "HSE06, relaxed": 8.4}, "range_in_decades": 0.8, "H's_rate_over_D's": 1.1}}}, {"hop": "from H on metal to a hydroxyl", "saddles_on_the_way": 1, "H_moves_Å": [1.57], "film's_change": {"furthest_move": "Ga by 0.27 Å", "bonds_made": "1 In–O"}, "saddle": {"its_unstable_mode_moves_most": "H", "hydrogen": [{"nearest_O_Å": 1.329, "next_O_Å": 2.61, "between_those_O_Å": 3.5, "nearest_O's_metals": "Ga at 1.92 Å (4 O), In at 2.18 Å (5 O), In at 2.38 Å (6 O)", "its_metals": "Ga at 1.82 Å (3 O), Zn at 2.05 Å (4 O)", "Bader_charge_e": 0.08}], "atoms_within_3.5_Å_of_the_moving_H_xyz": "H 0.00 0.00 0.00; O 0.34 0.18 1.27; Ga 0.87 0.53 -1.50; Zn -1.76 0.32 -1.00; Ga 2.25 0.22 1.06; O -1.74 -1.81 -0.72; O 2.56 0.08 -0.79; In 0.22 2.53 0.92; O 0.95 2.35 -1.02; O -1.61 2.23 -0.14; In -0.85 -0.78 2.83; O 1.25 -2.78 -0.20; Ga -0.48 -3.15 -0.75; O 2.28 1.99 1.68; O 0.79 0.50 -3.35", "imaginary_wavenumber_cm⁻¹": 1311}, "end": {"hydrogen_is": "a hydroxyl", "hydrogen": [{"nearest_O_Å": 0.989, "next_O_Å": 2.59, "between_those_O_Å": 3.47, "nearest_O's_metals": "Ga at 1.96 Å (4 O), In at 2.23 Å (6 O), In at 2.62 Å (6 O)", "Bader_charge_e": 0.53}], "trapped_electrons": {"of_the_highest_filled_level": "Ga with 3 O has 21% (and gains 0.73 e), Zn with 4 O has 10% (and gains 0.23 e)", "closest_of_those_metals": "Ga–Zn at 2.62 Å, against 4.13 in the perfect film"}}, "end_over_the_start_eV": {"r²SCAN": 0.6, "HSE06": 0.66, "DD-PBE0": 0.71, "HISS": 0.96, "HSE06, relaxed": 0.63}, "barrier_eV": {"r²SCAN": 0.99, "HSE06": 1.06, "DD-PBE0": 1.1, "HISS": 1.32, "HSE06, relaxed": 1.07}, "barrier's_range_across_methods": {"eV": 0.32, "percent_of_their_mean": 29}, "zero-point_change_eV": -0.1, "rates": {"100 °C": {"prefactor_THz": 600.0, "log10_of_the_rate_per_second": {"HSE06": 0.5, "DD-PBE0": 0.0, "HISS": -3.0, "HSE06, relaxed": 0.3}, "range_in_decades": 3.5, "H's_rate_over_D's": 4.5}, "250 °C": {"prefactor_THz": 160.0, "log10_of_the_rate_per_second": {"HSE06": 4.0, "DD-PBE0": 3.6, "HISS": 1.5, "HSE06, relaxed": 3.9}, "range_in_decades": 2.5, "H's_rate_over_D's": 2.5}, "400 °C": {"prefactor_THz": 95.0, "log10_of_the_rate_per_second": {"HSE06": 6.0, "DD-PBE0": 5.8, "HISS": 4.1, "HSE06, relaxed": 6.0}, "range_in_decades": 1.9, "H's_rate_over_D's": 2.0}}, "notes": ["At the saddle, in r²SCAN, the highest filled level lies over the conduction edge or within 0.3 eV of it, so in a larger cell the band may take its electrons.", "At the end, in r²SCAN and HSE06, the highest filled level lies over the conduction edge or within 0.3 eV of it, so in a larger cell the band may take its electrons."]}]}], "note_on_the_runs": "A run of rough relaxations has up to four, with the time of all and the steps of the longest.", "run_times": ["rough r²SCAN relaxations of a search, in our DFT code, 11 runs (175 atoms): 153 to 2,538 s each on 4 vCPUs (AMD EPYC, Intel Xeon).", "rough r²SCAN bands, with their saddles and descents, in our DFT code, 32 runs (175 atoms): 154 to 3,607 s each on 8 vCPUs (AMD EPYC, Intel Xeon).", "rough r²SCAN bands, with their saddles and descents, in our DFT code, 20 runs (175 atoms): 166 to 2,988 s each on 4 vCPUs (AMD EPYC, Intel Xeon).", "r²SCAN saddle search and single point, in our DFT code, 6 runs (175 atoms): 221 to 1,154 s each on 8 vCPUs (AMD EPYC, Intel Xeon).", "single points in HSE06, DD-PBE0, HISS, with the search for lower states, in our DFT code, 6 runs (175 atoms): 44 to 108 s each on one H100.", "HSE06 saddle search and single point, in our DFT code (175 atoms): 36 s on one H100.", "r²SCAN relaxation and single point, in our DFT code, 5 runs (175 atoms): 169 to 800 s each on 8 vCPUs (AMD EPYC, Intel Xeon).", "HSE06 relaxation and single point, in our DFT code, 4 runs (175 atoms): 408 to 599 s each on 16 vCPUs (AMD EPYC, Intel Xeon).", "the whole cell's rough r²SCAN force constants, by finite differences, in our DFT code, 8 runs (175 atoms): 223 to 370 s each on one H100.", "HSE06 saddle search and single point, in our DFT code, 4 runs (175 atoms): 745 to 2,414 s each on 16 vCPUs (AMD EPYC, Intel Xeon).", "HSE06 relaxation and single point, in our DFT code (175 atoms): 24 s on one H100.", "single points in HSE06, DD-PBE0, HISS, with the search for lower states, in our DFT code, 4 runs (175 atoms): 866 to 1,067 s each on 16 vCPUs (AMD EPYC, Intel Xeon).", "single points in r²SCAN, HSE06, DD-PBE0, HISS, with the search for lower states, in our DFT code, 2 runs (175 atoms): 46 to 61 s each on one H100."]}